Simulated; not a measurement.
{"formula": "Ti4Zn3", "space_group": "P6/mmm", "property": "optical response and colour of a metal", "method": {"name": "r²SCAN", "program": "dft", "known_error": "In our tests on 21 metals, its reflectance near 633 nm missed the measured one by 4 percentage points in the median, but by 19 to 28 in copper, TiN and AuAl₂, and in an earlier test by 38 in VN."}, "notes": ["The spectrum is that of independent particles, without local fields or spin–orbit coupling. The free electrons' damping isn't calculated, but taken as 0.1 eV. The transitions between bands are smeared by 0.1 eV, and their lifetimes, which would smooth peaks and dips, are left out.", "A reflectance is a flat surface's at normal incidence, and the colour is that of its mirror reflection in daylight. They and ε are means over polarisations. The film is free-standing and has that mean ε, and the sunlight is AM1.5G. The sphere is far smaller than the wavelength, and a value for a range is a mean over photon energy. The dip is the lowest clear local minimum from 390 to 750 nm, and its place is only rough.", "These are the figures of the magnetic order that is given, and can change much with that order. The plasma energy and colour can be far off if the moments are false.", "The lowest plasmon is taken as the first energy at which ε₁ rises through zero with an ε₂ under 2, or under 5 if that zero is sharp. The strongest peak of energy loss can lie far higher. Over 8 eV ε₁ often grazes zero, so the plasmon can be many eV wide, and another zero could have counted. Its energy hasn't been tested against measurement.", "The remaining notes are on the crystal's structure and ground state.", "r²SCAN can give a metal moments that are too large, or that the real one lacks, and can choose the wrong order."], "values": {"unscreened_plasma_energy_of_free_electrons_eV": 4.35, "least_unscreened_plasma_energy_over_polarisations_eV": 3.93, "polarisation_of_plasmon_and_onset": "along c", "lowest_plasmon_eV": 15.35, "interband_onset_eV": null, "reflectance_percent": {"450 nm": 49, "550 nm": 57, "633 nm": 58, "650 nm": 57}, "permittivity_at_633_nm": {"ε1": -3.3, "ε2": 22}, "dip_in_reflectance": {"wavelength_nm": 740, "reflectance_percent": 54}, "interband_ε2": {"0.5 eV": 67, "0.75 eV": 50, "1 eV": 30, "1.25 eV": 18, "1.5 eV": 20, "2 eV": 21, "3 eV": 10, "5 eV": 6.5}, "plasmonic_quality_−ε1/ε2_at_633_nm": 0.16, "colour_CIELAB": {"L*": 80, "a*": -2, "b*": 7, "C*": 7}, "sunlight_absorbed_by_an_opaque_piece_percent": 40, "daylight_through_a_10_nm_film_percent": 25, "width_of_hyperbolic_range_eV": 0.0, "absorption_of_a_small_sphere_in_water_um2_per_um3": {"400 to 700 nm": 19, "700 to 1350 nm": 6.2}, "mean_interband_ε2_from_800_to_2500_nm": 34}, "structure": {"cell": {"a": 5.046, "c": 4.892}, "sites": [["Ti", "2c", "1/3", "2/3", 0], ["Ti", "2e", 0, 0, 0.2339], ["Zn", "3g", 0.5, 0, 0.5]], "relaxed_in": "r²SCAN", "starting_structure": "a guess, made by putting other elements into another crystal's structure, and relaxing or resizing it with learned potentials"}, "ground_state": {"method": "r²SCAN", "program": "dft", "energy_above_hull_meV_per_atom": 27, "magnetic_order": "ferromagnetic"}, "notes_on_the_results": {"notes": ["The free electrons' plasma energy is 4.35 eV (3.9 across c and 5.1 along c). The plasmon is given for light polarised along c, where the crystal conducts best. That polarisation's ε₁ first rises through zero at 1.35 eV, but with an ε₂ of 20 that is too damped to count as a plasmon. The lowest zero that is sharp, or has little loss, is the plasmon at 15.35 eV.", "Up to 8 eV, the mean ε₂ of the transitions between bands has local peaks of 23 at 1.8 eV and 11 at 6.2 eV. For light polarised along c, the ε₂ of the transitions between bands is already over 1 at 0.3 eV, the lowest energy that is looked at, so no onset is given. A clear window, in which it stays under 1 just above the plasmon, is looked for only where the plasmon lies under 5 eV.", "At 633 nm, by axis, ε is −0.27 + 20i across c and −9.5 + 25i along c. Depending on the polarisation, it reflects 54% across c and 65% along c, a contrast of 11 points.", "Between 0.5 and 5 eV, a small sphere of it in water absorbs with its most prominent peak at 4.96 eV, where its cross-section for each volume is 70 μm² per μm³ and ε is −0.66 + 5.7i for the polarisation that absorbs most. The sphere's plasmon needs ε₁ near −3.5 and a small ε₂.", "From 5.05 eV to 6.18 eV, ε₁ is negative for one polarisation and positive for another, and that is the widest of several such stretches. But to count as hyperbolic it has to be larger in size than ε₂ in both, and no such range is 0.05 eV wide. Within that stretch it comes nearest at 5.97 eV, where ε is 3.2 + 10i across c and −2.6 + 8.5i along c."]}, "run_times": {"this_property": ["r²SCAN single point with independent-particle optics (7 atoms, 1,440 k-points, 98 bands, k·p interpolation between the k-points, spin-polarised): 2.1 min on 4 vCPUs (AMD EPYC)."]}}